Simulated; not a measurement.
{"formula": "BaCN2", "space_group": "R-3c", "property": "refractive index and optical absorption", "method": {"name": "r²SCAN by independent particles, moved to HSE06's gap, without excitons, local fields, phonons or spin–orbit coupling", "program": "dft", "known_error": "In our tests on 54 crystals with direct gaps over 1.2 eV, it missed the refractive index measured below the gap by 3% on average, while Abbe numbers were about a quarter too high, and absorption near the edge was often only half the measured."}, "notes": ["Local fields, which are strong in a molecule or a molecular ion, would lower the index most along its bonds, and can halve the birefringence.", "The onsets share the error of HSE06's gap. In our tests on 150 semiconductors to which it gave 1 to 4 eV, HSE06 missed the measured gap by 0.3 eV on average, and was up to about 1 eV too narrow in ionic ones.", "The remaining notes are on the crystal's structure and ground state.", "A real form can lie above another if it is made at high pressure or temperature. DFT can also misrank two forms, as r²SCAN puts rutile above anatase, and hcp Co above bcc.", "The gap in r²SCAN is typically 20 to 30% too narrow, by our tests."], "structure": {"cell": {"a": 14.881, "c": 7.521}, "sites": [["Ba", "18e", 0.2084, 0, 0.25], ["C", "18e", 0.7829, 0, 0.25], ["N", "36f", 0.0465, 0.2392, 0.8931]], "relaxed_in": "r²SCAN", "starting_structure": "a calculated one from the Materials Project"}, "values": {"refractive_index_at_long_wavelengths": 1.83, "electronic_permittivity": 3.34, "refractive_index_at_589_nm": 1.87, "refractive_index_at_589_nm_by_polarisation": {"across c": 1.75, "along c": 2.09}, "birefringence_at_long_wavelengths": 0.302, "birefringence_at_589_nm": 0.334, "abbe_number": 25, "onset_of_direct_absorption_at_1_per_μm_eV": 3.88, "onset_above_band_gap_eV": 0.59, "onset_of_direct_absorption_at_10_per_μm_eV": 5.13, "direct_absorption_at_589_nm_per_μm": 0, "efficiency_of_an_ideal_solar_cell_0.5_μm_thick_by_direct_absorption_percent": 0.3}, "ground_state": {"method": "r²SCAN", "program": "dft", "energy_above_hull_meV_per_atom": 53, "magnetic_order": "none"}, "notes_on_the_results": {"notes": ["Every transition is moved up by 0.71 eV, which makes the least direct gap 3.28 eV, as in HSE06. That is also its band gap.", "The transition across r²SCAN's least direct gap, at Γ, is forbidden or nearly so: its Kane energy 2|p|²/m is under 0.01 eV. The first transition at that point whose mean Kane energy is 1 eV or more lies 2.87 eV higher.", "Direct absorption that is under 1 per μm, but can still matter in a thick piece, begins at the least direct gap of 3.28 eV.", "Some polarisation reaches 1 per μm at 3.82 eV, and at 3.99 eV all of them do, a spread of 0.17 eV. By axis, it is first reached at 3.82 eV across c and 3.99 eV along c.", "Up to 10 eV, the mean ε₂, smoothed, has peaks of 3.5 at 6.0 eV and 3.6 at 7.6 eV.", "The remaining notes are on the crystal's structure and ground state.", "The crystal lies 53 meV per atom above another structure of this formula, one from our own calculations in space group I4/mcm."]}, "run_times": {"this_property": ["HSE06 single point with band energies (24 atoms, 3×3×3 k-mesh, bands at 2 k-points): 60 s on 16 vCPUs (AMD EPYC).", "r²SCAN single point with independent-particle optics, 2 runs (24 atoms, 54 k-points): 14 s (1 k-point for the optics, 74 empty bands) and 19 min (123 empty bands) on 4 vCPUs (AMD EPYC).", "Together these used 92 vCPU-minutes."]}}